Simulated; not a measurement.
{"formula": "CeMnGe", "space_group": "P4/nmm", "property": "surface energy and work function", "of": {"face": "(0 0 1)", "termination": "Ce, with Ge at 0.96 Å beneath it as cut"}, "method": {"name": "r²SCAN on a slab", "program": "dft", "known_error": "In our r²SCAN tests on four faces of Fe and Ni, work functions were 0.25 to 1.0 eV too low, and Fe's mean surface energy matched measurement; other magnets' are untested."}, "notes": ["The slab was started in the crystal's magnetic order, and no other was tried at the face.", "Its f electrons can settle in other orbitals than the crystal's, which isn't checked directly. In our tests that moved a metal's surface energy by about 0.1 J/m², and made an oxide's far too high.", "The surface stress is rough: in our test on one face of a metal, it went from 0.8 to 1.9 N/m with the mesh and the thickness.", "The moments are sizes, for each element's outermost atoms, however deep those lie. Each is within a sphere whose radius is about 0.4 of its atom's shortest bond, so a change in that bond at the face changes the value by that alone.", "The cut breaks 22.6 Ce–Ce (3.81 Å) and 11.3 Ce–Ge (3.34 Å) bonds per nm², for the two new faces together.", "The slab is bare and stoichiometric. A learned potential (PET-OMat) chose its cut and starting positions, from which r²SCAN relaxed it. A reconstruction may have been missed, and no other thickness was tried.", "The remaining notes are on the crystal's structure and ground state.", "r²SCAN leaves the 4f electron of trivalent Ce at the Fermi level, which can make an insulator a metal. A partly filled 4f shell has several states in r²SCAN, and a calculation can end in one that is up to 0.1 eV per atom above the lowest.", "r²SCAN can give a metal moments that are too large, or that the real one lacks, and can choose the wrong order.", "r²SCAN's large moments on Mn made several metals' volumes over 5% too large in our tests."], "caution": "The crystal's structure or ground state is in some doubt; see the notes after the results.", "values": {"surface_energy_J_per_m2": 0.82, "work_function_eV": 2.62, "tensile_surface_stress_averaged_over_directions_N_per_m": 0.9, "outer_atoms_move_out_from_slab_middle_A": {"Ce": -0.11}, "moment_within_spheres_of_topmost_atoms_μB": {"Ce": 1.14, "Mn": 3.71}, "their_moment_within_spheres_in_the_crystal_μB": {"Ce": 1.21, "Mn": 3.8}}, "structure": {"origin_choice": 2, "cell": {"a": 4.205, "c": 7.432}, "sites": [["Ce", "2c", 0.25, 0.25, 0.3401], ["Mn", "2a", 0.75, 0.25, 0], ["Ge", "2c", 0.25, 0.25, 0.7895]], "relaxed_in": "r²SCAN", "starting_structure": "a calculated one from the Materials Project", "slab": {"atoms": 12, "thickness_A": 14.9, "surface_cell": {"a": 4.18, "b": 4.23, "gamma": 90.0}}}, "ground_state": {"method": "r²SCAN", "program": "dft", "energy_above_hull_meV_per_atom": 0, "magnetic_order": "antiferromagnetic"}, "notes_on_the_results": {"notes": ["The remaining notes are on the crystal's structure and ground state.", "In its magnetic order, a distortion strains the crystal by up to 0.7% and shifts atoms by up to 0.03 Å, which is averaged out in the structure that is given."]}, "run_times": {"this_property": ["The learned potential PET-OMat, first guess at the structure, which DFT may not use (12 atoms): 10 s on 4 vCPUs (AMD EPYC).", "The learned potential PET-OMat, screening and relaxations of candidate slabs, 3 runs (at most 96 atoms): from 47 s (1 face) to 3.3 min (12 faces) on 16 vCPUs (AMD EPYC), summing to 5.2 min.", "r²SCAN relaxation in a fixed cell, 2 runs (spin-polarised, cell with vacuum): 2.6 min (12 atoms, 81 k-points, 4 steps) and 36 min (36 atoms, 27 k-points, 7 steps) on 16 vCPUs (AMD EPYC).", "r²SCAN relaxation in a fixed cell (36 atoms, 27 k-points, spin-polarised, cell with vacuum, 8 steps): 2.7 h on 32 vCPUs (AMD EPYC).", "r²SCAN single point, 4 runs (12 atoms, spin-polarised): from 2.0 min (845 k-points) to 3.8 min (936 k-points) on 16 vCPUs (AMD EPYC), summing to 11 min.", "r²SCAN single point, 2 runs (36 atoms, 52 k-points, spin-polarised, cell with vacuum): 1.9 to 3.3 h each on 32 vCPUs (Intel Xeon).", "r²SCAN single point, with its SCF unconverged, 2 runs (36 atoms, 52 k-points, spin-polarised, cell with vacuum): 33 to 61 min each on 16 vCPUs (AMD EPYC).", "r²SCAN relaxation in a fixed cell, with its SCF unconverged, 2 runs (36 atoms, 27 k-points, spin-polarised, cell with vacuum): 23 to 39 min each on 16 vCPUs (AMD EPYC).", "r²SCAN relaxation in a fixed cell, unfinished (36 atoms, 27 k-points, spin-polarised, cell with vacuum): 5.0 h on 32 vCPUs (AMD EPYC).", "Together these used 469 vCPU-hours.", "These runs were for 4 cuts of its faces together."]}}